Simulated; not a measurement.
{"formula": "Mn2TeSe3", "space_group": "P-3m1", "property": "Bader charges", "method": {"name": "r²SCAN+rVV10, with Bader's analysis of the density", "program": "our DFT code", "known_error": "In our tests on over 100 crystals, our DFT code's and VASP's mean charges of an element differed by 0.01 e in the median, and by about 0.3 e at most, in perchlorates, where our DFT code's match a calculation with all the electrons."}, "notes": ["Sites are numbered by element in the order of the structure's list, and are given only where an element's atoms differ by 0.05 e or more.", "A Bader charge is not an oxidation state: in a salt it's usually smaller, and in an alloy it also counts how the atoms share the space.", "Our own script averages the atoms' charges, and gives any maximum of the density on a bond between two like atoms of a non-metal or metalloid to those atoms.", "Electrons between the atoms, as in an electride, count as an atom's unless the density has a maximum there.", "The values leave out spin–orbit coupling.", "The remaining notes are on the crystal's structure and ground state.", "Without a U, r²SCAN+rVV10 can turn an insulating sulfide or selenide with moments into a metal, as r²SCAN did GaV₄S₈ in our tests, though most such metals had no gap in HSE06 either.", "r²SCAN+rVV10 can give a metal moments that are too large, or that the real one lacks, and can choose the wrong order.", "r²SCAN's large moments on Mn made several metals' volumes over 5% too large in our tests."], "caution": "The crystal's structure or ground state is in some doubt; see the notes after the results.", "values": {"mean_charges_e": {"Mn": 1.07, "Te": -0.26, "Se": -0.63}, "charges_of_unlike_sites_e": {"Mn1": 1.15, "Mn2": 1.04}, "mean_basin_volumes_Å3": {"Mn": 10.8, "Te": 31.3, "Se": 26.7}}, "structure": {"cell": {"a": 7.3, "c": 5.769}, "sites": [["Mn", "1a", 0, 0, 0], ["Mn", "3e", 0.5, 0, 0], ["Te", "2d", "1/3", "2/3", 0.2927], ["Se", "6i", 0.1688, 0.8312, 0.7673]], "relaxed_in": "r²SCAN+rVV10", "starting_structure": "a calculated one from the Alexandria database"}, "ground_state": {"method": "r²SCAN+rVV10", "program": "our DFT code", "energy_above_hull_meV_per_atom": 44, "magnetic_order": "ferromagnetic"}, "notes_on_the_results": {"notes": ["The remaining notes are on the crystal's structure and ground state.", "The crystal's relaxation moved far from the starting structure."]}, "run_times": {"this_property": ["Our DFT code, r²SCAN+rVV10 single point with Bader charges (12 atoms, 432 k-points, spin-polarised): 38 s on 16 vCPUs (AMD EPYC)."]}}